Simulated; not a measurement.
{"formula": "HgThV2O8", "space_group": "I-4m2", "property": "band gap", "method": {"name": "HSE06, without phonons or spin–orbit coupling, but for the values that name the coupling", "program": "dft", "known_error": "In our tests on 35 oxides of early transition metals to which it gave over 4 eV, HSE06's gap was always wider than the measured one, mostly an edge of absorption, by 1.0 eV on average."}, "notes": ["The change that spin–orbit coupling makes to the gap is from HSE06 made self-consistent with it."], "values": {"band_gap_eV": 4.12, "gap_type": "direct", "valence_top_at": "Γ", "conduction_bottom_at": "Γ", "least_direct_gap_eV": 4.12, "band_gap_with_spin_orbit_eV": 4.09, "gap_type_with_spin_orbit": "indirect, but nearly direct", "least_direct_gap_with_spin_orbit_eV": 4.11}, "structure": {"cell": {"a": 7.234, "c": 6.524}, "sites": [["Hg", "2a", 0, 0, 0], ["Th", "2c", 0, 0.5, 0.25], ["V", "2b", 0, 0, 0.5], ["V", "2d", 0, 0.5, 0.75], ["O", "8i", 0.1883, 0, 0.6576], ["O", "8i", 0.3203, 0, 0.0783]], "relaxed_in": "r²SCAN", "starting_structure": "a calculated one, made by putting other elements into a structure from the Materials Project or the Crystallography Open Database and relaxing it with the learned potential PET-OMat"}, "ground_state": {"method": "r²SCAN", "program": "dft", "energy_above_hull_meV_per_atom": 0, "band_gap_eV": 3.0, "band_gap_with_spin_orbit_eV": 2.97, "magnetic_order": "none"}, "run_times": {"this_property": ["HSE06 single point (12 atoms, 4×4×4 k-mesh): 14 s on 16 vCPUs (Intel Xeon).", "HSE06 single point with band energies (12 atoms, 3×3×3 k-mesh, bands at 1 k-point): 18 s on 16 vCPUs (Intel Xeon).", "HSE06+SOC single point with band energies (12 atoms, 3×3×3 k-mesh, bands at 1 k-point): 1.9 min on 16 vCPUs (Intel Xeon).", "Together these used 40 vCPU-minutes."]}}